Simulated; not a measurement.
{"step": "C2H5* → CH3CH* + H*", "face": "W(110)", "about": "Part of a network of reactions for the thermal atomic layer deposition of W on itself. The slab was cut from the crystal at rev-vdW-DF2's lattice (a = 3.172 Å), and is 6.7 Å thick, with its lowest 50% of atoms held. In rev-vdW-DF2's tests of this slab with Cl, CO and an adatom, a finer k-mesh than the energies' moved an energy of adsorption by up to 0.04 eV (2.1%), a wider cell (where the site was the same) by 0.010 eV (0.5%), and more held layers by 0.02 eV (0.8%), where the percentages are of those energies' mean size.", "method": "Plane-wave PAW DFT in our DFT code. rev-vdW-DF2 made the structures and vibrations, from starts that learned potentials proposed, and r²SCAN+rVV10, optB88-vdW and RPBE are single points on those structures. optB88-vdW is close kin to rev-vdW-DF2, so their agreement shows little, and RPBE has no dispersion, so it binds large fragments too weakly. A star marks what is adsorbed. Each fragment is alone in its cell on a clean face, where a film that grows is crowded and rough. Energies are electronic, with no zero-point energy unless they say so. The slab is W64, with its lowest 32 atoms held, in a cell of 1.14 nm² by 22.5 Å, with a dipole correction. Its k-mesh is 3×3 for structures and 3×3 for energies, which are extrapolated from a Gaussian smearing of 0.2 eV. Each energy had a search for lower electronic states. rev-vdW-DF2's also tested for a magnet, and the other methods have spin only where it found one. Wavenumbers are with the slab held still, so by the reduced mass the stretch of a bond to one of its atoms is too low, by up to about half where that atom is much the lighter. Reactants and products are each at their lowest found, and apart, from runs that aren't among those timed here. Atoms count as bonded within 1.22 times the sum of their covalent radii plus 0.1 Å, and hollows of different stacking aren't told apart.", "search": "The learned potential PET-MAD began 18 scans and 40 guesses with the bonds half made, and refined the lowest, which it also tried at 24 other places. Another learned potential climbed from 32 copies of the lowest tops. DFT tried 4 of the lowest paths, and a lower one may exist. Moves between sites and conformers are taken to be faster than the step. One calculator jumped between all these structures, which is the likely cause of any warning on its trajectory's energy.", "known_errors": ["Against 15 barriers of small molecules on Ru, Rh, Ir and NiAl, derived from measurements (three are those of functionals that match molecular beams, one of them RPBE), the mean absolute error was 0.41 eV (46% of the mean size) in rev-vdW-DF2, 0.50 (55%) in r²SCAN+rVV10, 0.35 (39%) in optB88-vdW and 0.16 (18%) in RPBE. On average rev-vdW-DF2 put the 7 from the gas 0.56 eV (77%) too low, the 5 splittings on the surface 0.29 eV (31%) too low and the 3 recombinations 0.28 eV (22%) too high. In rev-vdW-DF2, 29 differences between them of over 0.2 eV (0.87 on average) were 58% off, and 86% had the right sign. So rev-vdW-DF2 missed our pass mark (0.2 eV and 25%, with differences under 50% off and 85% right in sign). RPBE met it. Trends between faces are barely tested. No measured case had a halogen, a precursor or a large ligand, or was on Mo or a silicide.", "A random 162 steps were searched again on PET-MAD alone, about three times as hard and from another seed. In rev-vdW-DF2 its top was over 0.1 eV lower (about 14% of a typical barrier) in 24, and that much higher in 11. Only 10 of the lower ones were converged saddles that lead to the products, and those were at most 0.5 eV lower.", "As a test of the program alone, VASP made r²SCAN+rVV10 single points on the same structures for 1099 steps of smaller fragments without spin. Its barriers differed from our DFT code's by a mean 0.004 eV (0.6% of their mean size), and by at most 0.03."], "outcome": "The top is a saddle that was converged on DFT's forces, with a negative curvature along its mode. DFT relaxations from its two sides gave the structures before and after it. Those could stop at 0.05 eV/Å, so either may be a shelf and no true minimum.", "top_above_the_reactants_eV": {"rev-vdW-DF2": 0.44, "r²SCAN+rVV10": 0.46, "optB88-vdW": 0.48, "RPBE": 0.5, "range": "0.06 eV, 13% of their mean size (0.04 eV without RPBE)"}, "reaction_energy_eV": {"rev-vdW-DF2": -0.49, "r²SCAN+rVV10": -0.58, "optB88-vdW": -0.45, "RPBE": -0.44, "range": "0.14 eV, 29% of their mean size (0.13 eV without RPBE)", "signs": "agree"}, "rates": {"about": "By transition-state theory, at kT/h over the highest in free energy of the top and the two sides, with no tunnelling, diffusion or count of equivalent paths. Where two fragments meet, a constant is per site, and is to be multiplied by both coverages. The adsorbate's atoms vibrate harmonically on a rigid slab, with imaginary modes and those under 50 cm⁻¹ raised to that, which understates the entropy of what is loosely bound.", "°C": [200, 300, 400], "forward": {"rev-vdW-DF2_zero_point_change_to_the_top_eV": -0.15, "rev-vdW-DF2_prefactor_over_the_top_at_300_°C_per_s": "7.9e+12", "log10_rate_constant_per_s": {"rev-vdW-DF2": [9.7, 10.3, 10.7], "r²SCAN+rVV10": [9.5, 10.2, 10.6], "optB88-vdW": [9.2, 9.9, 10.4], "RPBE": [9.1, 9.8, 10.3], "range": [0.6, 0.5, 0.4], "range_without_RPBE": [0.5, 0.4, 0.3]}}, "backward": {"rev-vdW-DF2_zero_point_change_to_the_top_eV": -0.01, "rev-vdW-DF2_prefactor_over_the_top_at_300_°C_per_s": "1.4e+13", "log10_rate_constant_per_s": {"rev-vdW-DF2": [3.3, 5.1, 6.3], "r²SCAN+rVV10": [2.2, 4.1, 5.5], "optB88-vdW": [3.3, 5.1, 6.3], "RPBE": [3.2, 5.0, 6.3], "range": [1.1, 1.0, 0.8], "range_without_RPBE": [1.1, 1.0, 0.8]}}}, "in_rev-vdW-DF2": {"apart": {"C2H5*": "C to 3 W; H to 1 W (×3); C to 1 W", "CH3CH*": "C to 3 W; H to 1 W (×2); C to 1 W", "H*": "H to 3 W"}, "along_the_path": {"before": {"eV_against_the_top_on_the_structures_mesh": -0.41, "parting_C1–H3_Å": 1.14, "bonded": "C to 3 W; H to 1 W (×3); C to 1 W"}, "top": {"eV_against_the_top_on_the_structures_mesh": 0.0, "parting_C1–H3_Å": 1.64, "bonded": "C to 3 W; H to 1 W (×3); C to 1 W"}, "after": {"eV_against_the_top_on_the_structures_mesh": -0.85, "parting_C1–H3_Å": 2.83, "bonded": "C to 3 W; H to 1 W (×2); H to 2 W; C to 1 W"}}, "at_the_top": {"bonds_to_the_slab_Å": {"C1–W(s)": [2.21, 2.26, 2.27], "H2–W(s)": [2.04], "H3–W(s)": [1.8], "C4–W(s)": [2.55], "H5–W(s)": [2.07]}, "own_bonds_Å": {"C1–H2": 1.16, "C1–C4": 1.52, "C4–H5": 1.16, "C4–H6": 1.1, "C4–H7": 1.1}, "bader_charge_e": -0.79, "bader_charges_e": {"C1": -0.64, "H2": -0.01, "H3": -0.17, "C4": -0.03, "H5": -0.04, "H6": 0.05, "H7": 0.04}, "work_function_eV": {"clean": 5.02, "with_it": 4.49}, "d_band_centre_of_the_bonded_atoms_when_clean_eV": 0.0, "largest_move_of_a_slab_atom_Å": 0.1, "wavenumbers_cm-1": "894i 156 188 256 315 349 467 528 749 970 976 1036 1265 1301 1385 1515 1697 2333 2363 2949 3019", "structure_Å": "C1 0.00 0.00 1.53; H2 -0.33 -1.02 1.96; H3 -1.40 0.79 1.84; C4 0.93 0.61 2.55; H5 1.82 1.20 2.10; H6 0.43 1.38 3.16; H7 1.42 -0.14 3.18; W(s) 1.48 0.91 0.08; W(s) -1.33 0.96 0.05; W(s) -0.32 -1.68 0.03"}}, "run_times": ["a search for a fragment's poses with the learned potential PET-MAD (71 atoms): 154 s on 16 vCPUs (Intel Xeon).", "a search for a step's saddles with the learned potential PET-MAD (71 atoms): 496 s on 16 vCPUs (AMD EPYC).", "rev-vdW-DF2 search for a saddle and its ends in our DFT code, with the learned potential PET-MAD choosing the steps, 2 runs (71 atoms): 464 to 3,457 s each on 16 vCPUs (AMD EPYC, Intel Xeon).", "rev-vdW-DF2 relaxation of a slab in our DFT code (64 atoms): 78 s on 16 vCPUs (Intel Xeon).", "rev-vdW-DF2 single point on a slab in our DFT code, with a search for lower electronic states, 3 runs (64 to 71 atoms): 35 to 562 s each on 16 vCPUs (AMD EPYC, Intel Xeon).", "r²SCAN+rVV10 single point on a slab in our DFT code, with a search for lower electronic states, 2 runs (64 to 71 atoms): 196 to 301 s each on 16 vCPUs (Intel Xeon).", "optB88-vdW single point on a slab in our DFT code, with a search for lower electronic states, 2 runs (64 to 71 atoms): 67 to 75 s each on 16 vCPUs (AMD EPYC, Intel Xeon).", "RPBE single point on a slab in our DFT code, with a search for lower electronic states, 2 runs (64 to 71 atoms): 36 to 40 s each on 16 vCPUs (AMD EPYC).", "searches for saddles and their ends with a learned potential, and not DFT (71 atoms): 14 s on one shared H100.", "rev-vdW-DF2 force constants of an adsorbate by finite differences in our DFT code, 2 runs (71 atoms): 1,012 to 1,191 s each on 16 vCPUs (AMD EPYC, Intel Xeon)."]}